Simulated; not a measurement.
{"formula": "ZrTi2O", "space_group": "Cmmm", "property": "vacancy", "of": {"defect": "Zr vacancy", "ends_as": "Ti on Zr's site beside a vacancy of Ti", "charge": 0}, "method": {"name": "r²SCAN supercell, relaxed in a fixed cell", "program": "dft", "known_error": "In 25 pure metals the vacancy's energy was 0.3 eV from the measured one on average and up to 1.1 eV off; no alloy or metallic compound was checked, and of magnetic compounds only two oxides, whose O vacancies were 0.3 and 0.9 eV too high."}, "notes": ["It is in a supercell of 48 atoms that repeats every 9.3 Å.", "In the compound the chemical potential of Zr is at most its element's, and wherever it is lower, the vacancy costs less by as much."], "caution": "The crystal's structure or ground state is in some doubt; see the notes after the results.", "structure": {"cell": {"a": 4.664, "b": 8.401, "c": 3.022}, "sites": [["Zr", "2a", 0, 0, 0], ["Ti", "4j", 0, 0.3293, 0.5], ["O", "2b", 0.5, 0, 0]], "relaxed_in": "r²SCAN", "starting_structure": "a calculated one from the Materials Project"}, "values": {"formation_energy_with_its_atom_put_in_its_element_eV": 2.76, "the_same_with_no_atom_moved_eV": 3.95, "element_as": "ω-Zr (space group P6/mmm, lower in r²SCAN than its usual form)", "change_of_net_moment_muB": 0.0}, "ground_state": {"method": "r²SCAN", "program": "dft", "energy_above_hull_meV_per_atom": 0, "magnetic_order": "none"}, "notes_on_the_results": {"notes": ["Relaxing moves the nearest atoms: 2 O by 0.05 Å inwards. One Ti atom moves into the empty site and leaves its own, so the defect is an antisite beside a vacancy of Ti. The distances that shorten by 0.4 Å or more, to under 3.6 Å, are 1 Ti–Zr from 5.31 to 2.97 Å, 2 Ti–Ti from 5.68 to 3.07 Å, 1 Ti–Ti from 6.30 to 3.09 Å, 2 Ti–Ti from 4.80 to 3.09 Å, 2 Ti–Ti from 4.04 to 3.09 Å, 1 Ti–Ti from 5.53 to 3.16 Å and 2 more, which may include new bonds.", "A learned potential (PET-OMat) gave DFT its first guess, and found no other low minimum by pushing the atoms around this vacancy. The potential also relaxed nearby atoms of other elements into the empty site. Only its lowest result was a further starting structure for DFT, with one Ti moved in from 3.2 Å away. That led to the lowest form. No run began with a new bond between the anions around the site that the Ti left, which might lower the form with the moved Ti. A form with the site still empty could persist behind a barrier, which wasn't calculated. Such a search can miss a still lower form. Also relaxed: the same site from its first guess, 0.88 eV higher (its largest move is O's 0.09 Å).", "The remaining notes are on the crystal's structure and ground state.", "Learned potentials relaxed some other structures of this formula and put them higher, and DFT didn't calculate them, so one may still be lower."]}, "run_times": {"this_property": ["The learned potential PET-OMat, relaxations of a supercell with a vacancy (47 atoms, 1 defect position): 27 s on 16 vCPUs (AMD EPYC).", "r²SCAN relaxation in a fixed cell (47 atoms, 3×3×3 k-mesh, 4 steps): 22 s on 16 vCPUs (AMD EPYC).", "r²SCAN single point, 4 runs (47 atoms): from 12 s (3×3×3 k-mesh) to 97 s (240 k-points) on 16 vCPUs (AMD EPYC), summing to 2.6 min.", "r²SCAN single point, 2 runs (4 atoms): 3 s (324 k-points) and 17 s (2,880 k-points) on 4 vCPUs.", "r²SCAN relaxation in a fixed cell, 2 runs (3×3×3 k-mesh, 5 steps): 2.7 min (48 atoms) and 3.4 min (47 atoms) on 4 vCPUs (Intel Xeon).", "r²SCAN single point, 2 runs (47 atoms, 3×3×3 k-mesh, spin-polarised): 3.6 to 8.6 min each on 4 vCPUs (Intel Xeon).", "r²SCAN single point (47 atoms, 240 k-points): 6.0 min on 16 vCPUs (Intel Xeon).", "Together these used 3.7 vCPU-hours.", "Its runs, timed or not, include those on the perfect crystal, but not any shared ones behind its element's energy.", "Besides those, the learned potential PET-OMat, relaxations with an atom of another element moved into the empty site: 6 min on 16 vCPUs (Intel Xeon), for 64 vacancies at once."]}}